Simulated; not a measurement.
{"material": "amorphous SiO₂/largely crystalline HfO₂ with an oxide layer of 75% Ca and 25% In", "family": "dipole layers between amorphous silica and largely crystalline hafnia", "design": {"dopant": "In", "codopant": "Ca", "share": 75}, "added_cations_1e14_per_cm2": {"Ca": 5.44, "In": 1.81}, "method": "Learned potentials made this structure. NEP89 quenched the two films, and PET-MAD relaxed them, and then, with every mass set to 25 u, melted the middle of the stack at 5000 K, held it at 3200 K for 4.5 ps, cooled it to 1400 K in 9 ps and then to 100 K, and relaxed it. r²SCAN at 500 eV (PAW, Γ point, dipole correction) then relaxed it for up to 12 steps, towards 0.12 eV/Å. Atoms tagged 0 stayed where the potentials put them, and those tagged 2 moved as one body. The undoped stacks' and crystalline oxides' values were calculated beforehand in the DFT code, with the same PAW files. A threshold shift is the vacuum step of a blank, which is the same stack with a layer of HfO₂, less this stack's.", "check_against_measurements": "This method missed its check: for six elements, differences between mean shifts were 0.32 V off, where 0.25 was allowed and predicting no change gives 0.44. That supports a large change's direction, and not its size. The other quantities are unchecked. No measured shift was compared for Ca. No measured shift was compared for In.", "limits": "There is no silicon channel, gate metal or fixed charge, and the layer was put at the interface by hand. The potentials have no explicit long-range electrostatics. PET-MAD's energies favour large dipoles more than r²SCAN's do, so it probably exaggerates differences between layers. The slab's free faces can set its gap. The melt's height is fixed by an assumed volume for each oxide, which the added thickness mostly repeats.", "note": "This is one small glass. Its step scatters from glass to glass by 0.6 to 1.2 V, depending on the layer, so only the mean of many is a prediction. A state's shares are as the DFT code divides it among the atoms, and another division would give other shares.", "zero_of_the_shifts": "The blank only adds HfO₂ to HfO₂, which should shift nothing, yet its vacuum step lies 0.26 ± 0.05 V from that of the stack with no layer, for an unknown cause. So the zero of these shifts is unsure by about that much, and those from the blank were mostly more negative than the measured ones.", "threshold_shift_of_all_cells_V": {"mean": -0.703, "standard_error": 0.071, "cells": 127, "mean_from_the_stack_with_no_layer": -0.442}, "r2SCAN": {"vacuum_step_hafnia_less_silica_eV": -1.23, "slab_gap_eV": 3.524, "highest_filled_state_shares": {"O": 0.95, "Si": 0.0, "Hf": 0.04, "Ca": 0.01, "In": 0.0}, "lowest_empty_state_shares": {"O": 0.54, "Si": 0.02, "Hf": 0.06, "Ca": 0.11, "In": 0.28}, "threshold_shift_V": 0.0, "largest_force_left_eV_per_angstrom": 0.104, "dopants": {"Ca": {"effective_coordination_number": 4.58, "oxygen_bond_angstrom": 2.347, "share_of_its_oxygens_on_Si": 0.48, "share_of_its_oxygens_on_Hf": 0.57}, "In": {"effective_coordination_number": 4.51, "oxygen_bond_angstrom": 2.124, "share_of_its_oxygens_on_Si": 0.25, "share_of_its_oxygens_on_Hf": 0.62}}, "Si_O_Si_bridges": 43, "oxygens_on_one_Si": 10, "O_O_bonds": 0}, "structure_from_the_learned_potentials": {"cell_angstrom": [10.5, 10.5, 29.0], "elements": "O Si O O Si Si O O O O O Si O Si O Si O O Si O O O O Si Si O Si O Si O Si O O O Si Si O O Si O O O Si O Si O Si Si Si O O O Si Si O O O Si O O O O O O O Si O O O O O O O O O Hf Hf O O O O O O O O Hf O O O O O O O Hf O O O O O O Hf Hf O O O O Hf O Hf Hf O O O Hf Hf O O O O Hf O O O Hf O Hf O O O Hf Hf Hf O Hf O Hf O Hf Hf Hf Hf O O Hf Ca O O O O In Ca Ca Ca O In O Ca Ca O O O", "tags": "10000011001001100010110110111100101010111001000100110000111000100000101021221112222212211222121221111221111112211112122111212222222222111122111111111111111111111", "positions_angstrom": [[8.341, 9.34, 9.898], [5.124, 1.172, 6.487], [5.323, 3.706, 8.825], [8.865, 1.651, 6.19], [7.66, 2.62, 6.708], [10.136, 1.412, 7.16], [7.76, 0.798, 12.4], [3.592, 0.69, 10.611], [8.237, 4.099, 6.456], [4.528, 6.225, 8.831], [1.345, 8.38, 12.842], [8.641, 9.618, 8.317], [7.549, 8.554, 5.465], [2.529, 1.616, 11.449], [2.934, 2.932, 12.333], [0.167, 6.698, 8.851], [8.772, 8.165, 7.615], [3.753, 8.69, 9.292], [2.908, 10.023, 9.665], [9.89, 0.076, 8.038], [0.065, 4.193, 10.601], [5.267, 1.306, 12.969], [0.75, 8.021, 8.055], [0.482, 5.504, 11.485], [1.151, 9.726, 12.036], [2.434, 0.303, 8.35], [7.08, 8.744, 10.796], [7.431, 7.932, 12.115], [3.401, 4.451, 11.838], [3.369, 4.343, 10.231], [5.025, 7.752, 8.875], [9.002, 6.321, 5.646], [6.212, 1.941, 10.568], [10.246, 2.674, 8.188], [9.327, 1.121, 12.188], [6.013, 2.256, 9.022], [10.037, 10.088, 12.164], [3.163, 4.462, 7.427], [0.053, 2.716, 9.877], [9.213, 4.495, 15.561], [6.002, 9.905, 11.135], [3.552, 1.296, 6.106], [1.809, 5.321, 7.125], [1.89, 0.592, 12.542], [9.44, 5.14, 6.674], [1.423, 5.681, 8.678], [2.34, 0.419, 6.741], [7.882, 3.659, 16.013], [8.935, 7.883, 6.006], [7.305, 10.165, 7.592], [1.596, 9.524, 10.486], [9.884, 1.886, 13.468], [4.047, 4.688, 8.819], [1.264, 8.144, 6.505], [5.156, 1.198, 8.125], [0.493, 4.634, 6.405], [6.255, 7.713, 9.875], [6.231, 0.866, 11.803], [9.484, 1.819, 10.711], [9.471, 5.82, 8.152], [0.996, 1.225, 6.335], [10.416, 8.448, 5.602], [10.308, 5.743, 12.923], [2.024, 6.709, 6.259], [6.22, 2.295, 5.996], [6.49, 9.203, 6.544], [7.465, 2.416, 8.313], [5.609, 8.139, 7.399], [0.048, 6.782, 10.489], [2.268, 9.375, 6.218], [1.498, 2.092, 10.271], [5.518, 10.246, 5.809], [4.264, 5.086, 23.485], [2.6, 6.955, 17.797], [6.749, 10.335, 21.717], [8.224, 3.335, 23.104], [9.165, 6.84, 19.418], [2.784, 8.596, 19.727], [0.701, 1.7, 16.072], [1.499, 3.332, 21.719], [4.266, 8.584, 23.482], [6.746, 3.336, 21.722], [9.471, 3.344, 21.517], [4.267, 1.585, 23.482], [0.022, 6.806, 17.831], [5.634, 5.086, 22.012], [4.224, 10.337, 21.525], [5.281, 8.559, 19.79], [8.076, 5.036, 19.582], [1.499, 6.832, 21.721], [1.824, 1.58, 23.532], [9.519, 1.587, 23.471], [8.072, 1.646, 19.677], [0.385, 5.082, 22.004], [2.525, 10.2, 17.812], [7.078, 8.586, 23.533], [1.823, 5.08, 23.534], [0.093, 1.498, 19.752], [0.03, 7.736, 15.159], [8.127, 8.577, 19.475], [1.229, 1.363, 17.924], [0.388, 8.581, 22.001], [4.22, 6.837, 21.526], [5.197, 6.571, 17.705], [0.121, 8.526, 19.868], [7.843, 7.222, 14.787], [6.614, 1.541, 18.28], [0.4, 3.393, 18.063], [9.198, 6.522, 15.956], [0.389, 1.581, 22.001], [7.079, 1.584, 23.532], [2.088, 5.464, 12.066], [5.549, 3.291, 18.029], [9.141, 10.322, 19.349], [3.992, 3.447, 19.352], [1.824, 8.583, 23.532], [2.88, 1.78, 19.164], [6.748, 6.835, 21.722], [1.501, 10.333, 21.716], [1.416, 5.143, 18.167], [7.531, 2.278, 15.303], [7.961, 0.126, 17.595], [9.517, 5.088, 23.478], [9.36, 3.342, 19.417], [9.519, 8.584, 23.473], [8.225, 6.833, 23.105], [4.219, 3.34, 21.527], [9.472, 6.836, 21.516], [7.077, 5.085, 23.535], [2.969, 3.331, 23.111], [8.225, 10.334, 23.102], [5.636, 1.584, 22.01], [9.475, 10.336, 21.516], [2.971, 10.331, 23.108], [3.839, 6.894, 14.604], [6.59, 5.089, 18.158], [5.335, 1.554, 19.916], [4.003, 6.915, 19.448], [2.971, 6.831, 23.111], [5.637, 8.586, 22.01], [3.985, 10.37, 19.345], [6.589, 4.671, 15.952], [0.096, 5.139, 19.859], [1.38, 8.574, 18.288], [9.404, 7.88, 13.058], [1.607, 5.302, 15.684], [5.307, 0.04, 17.857], [3.14, 4.114, 17.497], [5.367, 5.163, 19.851], [1.719, 6.837, 14.174], [0.603, 3.416, 14.618], [6.579, 8.624, 17.84], [5.96, 6.802, 13.547], [2.775, 5.149, 19.711], [3.696, 5.78, 16.295], [8.07, 3.327, 17.644], [9.29, 0.717, 15.56], [5.564, 3.027, 14.103], [7.961, 6.646, 17.618], [4.713, 4.821, 12.684], [0.013, 10.145, 17.832]]}, "structure_after_r2SCAN": {"cell_angstrom": [10.5, 10.5, 29.0], "elements": "O Si O O Si Si O O O O O Si O Si O Si O O Si O O O O Si Si O Si O Si O Si O O O Si Si O O Si O O O Si O Si O Si Si Si O O O Si Si O O O Si O O O O O O O Si O O O O O O O O O Hf Hf O O O O O O O O Hf O O O O O O O Hf O O O O O O Hf Hf O O O O Hf O Hf Hf O O O Hf Hf O O O O Hf O O O Hf O Hf O O O Hf Hf Hf O Hf O Hf O Hf Hf Hf Hf O O Hf Ca O O O O In Ca Ca Ca O In O Ca Ca O O O", "tags": "10000011001001100010110110111100101010111001000100110000111000100000101021221112222212211222121221111221111112211112122111212222222222111122111111111111111111111", "positions_angstrom": [[8.335, 9.332, 9.897], [5.124, 1.172, 6.487], [5.323, 3.706, 8.825], [8.865, 1.651, 6.19], [7.66, 2.62, 6.708], [10.136, 1.412, 7.16], [7.663, 0.661, 12.323], [3.543, 0.723, 10.592], [8.237, 4.099, 6.456], [4.528, 6.225, 8.831], [1.199, 8.417, 12.761], [8.641, 9.618, 8.317], [7.549, 8.554, 5.465], [2.479, 1.627, 11.442], [2.975, 2.927, 12.308], [0.167, 6.698, 8.851], [8.772, 8.165, 7.615], [3.753, 8.69, 9.292], [2.901, 10.023, 9.66], [9.89, 0.076, 8.038], [-0.124, 4.206, 10.583], [5.16, 1.141, 12.917], [0.75, 8.021, 8.055], [0.323, 5.51, 11.459], [1.077, 9.78, 11.985], [2.434, 0.303, 8.35], [7.025, 8.748, 10.736], [7.27, 7.97, 12.091], [3.262, 4.483, 11.77], [3.287, 4.328, 10.177], [5.025, 7.752, 8.875], [9.002, 6.321, 5.646], [6.167, 1.967, 10.582], [10.246, 2.674, 8.188], [9.182, 1.143, 12.056], [6.013, 2.256, 9.022], [9.981, 10.172, 12.074], [3.163, 4.462, 7.427], [-0.042, 2.732, 9.863], [8.676, 4.745, 15.286], [5.918, 9.913, 10.933], [3.552, 1.296, 6.106], [1.809, 5.321, 7.125], [1.841, 0.612, 12.538], [9.44, 5.14, 6.674], [1.423, 5.681, 8.678], [2.34, 0.419, 6.741], [7.354, 3.903, 15.738], [8.935, 7.883, 6.006], [7.305, 10.165, 7.592], [1.573, 9.546, 10.459], [9.633, 2.031, 13.284], [4.047, 4.688, 8.819], [1.264, 8.144, 6.505], [5.156, 1.198, 8.125], [0.493, 4.634, 6.405], [6.29, 7.668, 9.813], [6.134, 0.805, 11.735], [9.334, 1.804, 10.574], [9.471, 5.82, 8.152], [0.996, 1.225, 6.335], [10.416, 8.448, 5.602], [10.133, 5.819, 12.882], [2.024, 6.709, 6.259], [6.22, 2.295, 5.996], [6.49, 9.203, 6.544], [7.465, 2.416, 8.313], [5.609, 8.139, 7.399], [-0.019, 6.804, 10.466], [2.268, 9.375, 6.218], [1.395, 2.138, 10.336], [5.518, 10.246, 5.809], [3.717, 5.287, 23.213], [2.123, 7.136, 17.532], [6.202, 10.536, 21.446], [7.677, 3.536, 22.832], [8.653, 7.044, 19.176], [2.256, 8.793, 19.455], [0.199, 1.893, 15.856], [0.952, 3.533, 21.447], [3.719, 8.785, 23.21], [6.199, 3.537, 21.45], [8.924, 3.545, 21.245], [3.72, 1.786, 23.21], [-0.466, 7.009, 17.61], [5.087, 5.287, 21.74], [3.677, 10.538, 21.253], [4.76, 8.762, 19.507], [7.554, 5.226, 19.386], [0.952, 7.033, 21.449], [1.277, 1.781, 23.26], [8.972, 1.788, 23.199], [7.545, 1.855, 19.384], [-0.162, 5.284, 21.732], [2.022, 10.392, 17.537], [6.531, 8.788, 23.261], [1.276, 5.281, 23.262], [-0.437, 1.697, 19.491], [-0.285, 7.95, 15.049], [7.604, 8.783, 19.178], [0.724, 1.552, 17.688], [-0.159, 8.782, 21.73], [3.673, 7.038, 21.254], [4.729, 6.755, 17.475], [-0.404, 8.738, 19.593], [7.501, 7.583, 14.733], [6.093, 1.736, 17.991], [-0.127, 3.588, 17.809], [8.825, 6.734, 15.804], [-0.158, 1.782, 21.729], [6.532, 1.785, 23.26], [1.898, 5.378, 12.011], [5.049, 3.495, 17.749], [8.622, 10.52, 19.074], [3.494, 3.607, 19.102], [1.277, 8.784, 23.26], [2.358, 1.952, 18.947], [6.201, 7.036, 21.45], [0.954, 10.534, 21.444], [0.92, 5.319, 17.907], [7.071, 2.489, 15.058], [7.455, 0.334, 17.31], [8.97, 5.289, 23.206], [8.839, 3.547, 19.154], [8.972, 8.785, 23.201], [7.678, 7.034, 22.834], [3.672, 3.542, 21.255], [8.924, 7.037, 21.245], [6.53, 5.286, 23.263], [2.422, 3.532, 22.839], [7.678, 10.535, 22.83], [5.089, 1.786, 21.739], [8.928, 10.537, 21.245], [2.424, 10.532, 22.836], [3.478, 6.891, 14.467], [6.11, 5.279, 17.953], [4.816, 1.758, 19.633], [3.488, 7.121, 19.185], [2.424, 7.032, 22.839], [5.09, 8.787, 21.738], [3.468, 10.557, 19.064], [6.04, 4.884, 15.636], [-0.425, 5.343, 19.59], [0.877, 8.766, 18.006], [9.234, 8.042, 12.942], [1.087, 5.451, 15.622], [4.795, 0.243, 17.577], [2.622, 4.185, 17.259], [4.852, 5.343, 19.595], [1.386, 6.961, 14.168], [0.079, 3.659, 14.487], [6.088, 8.821, 17.516], [5.702, 6.821, 13.548], [2.279, 5.328, 19.434], [3.322, 5.799, 16.141], [7.552, 3.599, 17.37], [8.801, 0.868, 15.338], [5.086, 3.002, 13.89], [7.486, 6.793, 17.395], [4.555, 4.925, 12.592], [-0.501, 10.344, 17.561]]}, "run_times": ["melt and quench of 2 cells with the learned potential PET-MAD, 64 runs (161 atoms): 2,178 to 7,550 s each on 4 vCPUs (AMD EPYC, Intel Xeon).", "r²SCAN relaxation, 127 runs (161 atoms): 115 to 838 s each on 16 vCPUs (AMD EPYC, Intel Xeon).", "HSE06 single point, 4 runs (161 atoms): 594 to 730 s each on 16 vCPUs (AMD EPYC)."]}